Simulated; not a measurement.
{"formula": "In2Sn2Se5", "space_group": "C2/m", "property": "Mössbauer parameters", "of": {"nucleus": "119Sn"}, "method": {"name": "r²SCAN+rVV10", "program": "dft", "known_error": "In our tests its isomer shifts missed 27 measured ones by 0.12 mm/s on average, and its splittings were typically a quarter off, and too large for tin(II)."}, "notes": ["The parameters are for atoms at rest. Velocities are for the γ ray of 23.87 keV. The splitting has the sign of eQVzz, for the excited level's tabulated quadrupole moment Q of −132 mb (Stone, IAEA, INDC(NDS)-0833, 2021).", "The isomer shift is against CaSnO₃ or SnO₂, from the density at the nucleus by a straight line that is fitted to the measured shifts of 27 sites. How well it ranks similar crystals hasn't been tested.", "Spin–orbit coupling is left out, which can move the gradients at and beside In and Sn. In our tests it moved some heavy elements' by next to nothing, and Bi's in Bi₂Se₃ by over half."], "caution": "The crystal's structure or ground state is in some doubt; see the notes after the results.", "values": {"sites": {"Sn": {"isomer_shift_mm_per_s": 3.32, "quadrupole_splitting_mm_per_s": 0.63, "Vzz_1e21_V_per_m2": -7.57, "asymmetry": 0.22, "Vzz_axis": "along a"}}}, "structure": {"cell": {"a": 18.473, "b": 4.16, "c": 6.776, "beta": 95.72}, "sites": [["In", "4i", 0.1352, 0, 0.8909], ["Sn", "4i", 0.4403, 0, 0.6651], ["Se", "2a", 0, 0, 0], ["Se", "4i", 0.1454, 0, 0.5214], ["Se", "4i", 0.3218, 0, 0.8949]], "relaxed_in": "r²SCAN+rVV10", "starting_structure": "a calculated one from the Alexandria database"}, "ground_state": {"method": "r²SCAN+rVV10", "program": "dft", "energy_above_hull_meV_per_atom": 63, "magnetic_order": "none"}, "notes_on_the_results": {"notes": ["By Löwdin's projections, Sn's valence shell holds 1.78 s and 1.83 p electrons, of which the p orbital along the axis of Vzz holds 0.66 electrons, and the two across it 0.58 each on average. These counts move charge from anions to cations, so they compare only between sites with like neighbours, and to about 0.03 electron. In our tests an imbalance of under 0.2 electron followed the gradient poorly. In a few test crystals an s electron was worth about +3.6 mm/s of shift, and a p electron −0.4.", "The remaining notes are on the crystal's structure and ground state.", "In r²SCAN+rVV10, a gap as narrow as this crystal's is often half the real one, or less."]}, "run_times": {"this_property": ["r²SCAN+rVV10 single point with electric field gradients, 2 runs (9 atoms): 27 s (750 k-points) and 41 s (1,750 k-points) on 16 vCPUs (AMD EPYC).", "r²SCAN+rVV10 single point (9 atoms, 360 k-points): 21 s on 16 vCPUs (AMD EPYC).", "Together these used 24 vCPU-minutes."]}}